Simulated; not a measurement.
{"formula": "In2SnTe2", "space_group": "C2/m", "property": "Mössbauer parameters", "of": {"nucleus": "119Sn"}, "method": {"name": "r²SCAN+rVV10", "program": "dft", "known_error": "These runs use's own PAW data, which differ from the ground state's."}, "notes": ["The parameters are for atoms at rest. Velocities are for the γ ray of 23.87 keV. The splitting has the sign of eQVzz, for the excited level's tabulated quadrupole moment Q of −132 mb (Stone, IAEA, INDC(NDS)-0833, 2021).", "The isomer shift is against CaSnO₃ or SnO₂, from the density at the nucleus by a straight line that is fitted to the measured shifts of 27 sites. How well it ranks similar crystals hasn't been tested.", "Spin–orbit coupling is left out, which can move the gradients at and beside In, Sn and Te. In our tests it moved some heavy elements' by next to nothing, and Bi's in Bi₂Se₃ by over half."], "caution": "The crystal's structure or ground state is in some doubt; see the notes after the results.", "values": {"sites": {"Sn": {"isomer_shift_mm_per_s": 3.27, "quadrupole_splitting_mm_per_s": 0.94, "Vzz_1e21_V_per_m2": -11.2, "asymmetry": 0.18, "Vzz_axis": "towards a neighbouring Te"}}}, "structure": {"cell": {"a": 16.243, "b": 4.611, "c": 9.177, "beta": 106.69}, "sites": [["In", "4i", 0.0102, 0, 0.2581], ["In", "4i", 0.3493, 0, 0.678], ["Sn", "4i", 0.3484, 0, 0.1782], ["Te", "4i", 0.1577, 0, 0.5866], ["Te", "4i", 0.1607, 0, 0.0719]], "relaxed_in": "r²SCAN+rVV10", "starting_structure": "a calculated one from the Alexandria database"}, "ground_state": {"method": "r²SCAN+rVV10", "program": "dft", "energy_above_hull_meV_per_atom": 167, "magnetic_order": "none"}, "notes_on_the_results": {"notes": ["By Löwdin's projections in the DFT code, Sn's valence shell holds 1.78 s and 2.02 p electrons, of which the p orbital along the axis of Vzz holds 0.73 electrons, and the two across it 0.65 each on average. These counts move charge from anions to cations, so they compare only between sites with like neighbours, and to about 0.03 electron. In our tests an imbalance of under 0.2 electron followed the gradient poorly. In a few test crystals an s electron was worth about +3.6 mm/s of shift, and a p electron −0.4.", "The remaining notes are on the crystal's structure and ground state.", "The ground state's bands, in r²SCAN+rVV10, touch or overlap only slightly, and that functional can close a real gap."]}, "run_times": {"this_property": ["r²SCAN+rVV10 single point with electric field gradients (10 atoms, 1,323 k-points): 1.7 min on 16 vCPUs (Intel Xeon).", "r²SCAN+rVV10 single point with electric field gradients on a coarser k-mesh as a check (10 atoms, 600 k-points): 1.9 min on 4 vCPUs (Intel Xeon).", "r²SCAN+rVV10 single point (10 atoms, 135 k-points): 16 s on 16 vCPUs (AMD EPYC).", "Together these used 39 vCPU-minutes."]}}